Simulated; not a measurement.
{"formula": "Cs2RbMo3F12", "space_group": "R-3m", "property": "refractive index and optical absorption", "method": {"name": "r²SCAN+U by independent particles, moved to HSE06's gap, without excitons, local fields, phonons or spin–orbit coupling", "program": "dft", "known_error": "We have no test on magnets, and in our tests on 54 other crystals with direct gaps over 1.2 eV, it missed the refractive index measured below the gap by 3% on average."}, "notes": ["In a magnet one shift for all transitions is crude, and those within an ion's own shell, which colour many such crystals, are missing.", "The onsets share the error of HSE06's gap. In our one test on a magnet of a 4d or 5d metal HSE06's gap was about 2 eV wider than the measured one, and in 44 magnetic insulators of 3d metals it missed by 0.7 eV on average.", "The remaining notes are on the crystal's structure and ground state.", "The gap in r²SCAN+U may be too narrow, but a U on Mo or W can also open a gap in a crystal that is really a metal.", "r²SCAN+U can choose the wrong magnetic order, or give one to a crystal that really has none."], "caution": "Some of these results are doubtful; see the notes after them.", "structure": {"cell": {"a": 7.82, "c": 19.324}, "sites": [["Cs", "6c", 0, 0, 0.3813], ["Rb", "3a", 0, 0, 0], ["Mo", "9d", 0.5, 0, 0.5], ["F", "18h", 0.1308, 0.8692, 0.1489], ["F", "18h", 0.1448, 0.8552, 0.7298]], "relaxed_in": "r²SCAN+U (U = 2.7 eV on Mo)", "starting_structure": "a calculated one from the Alexandria database"}, "values": {"refractive_index_at_long_wavelengths": 1.55, "electronic_permittivity": 2.42, "refractive_index_at_589_nm": 1.57, "refractive_index_at_589_nm_by_polarisation": {"across c": 1.56, "along c": 1.6}, "birefringence_at_long_wavelengths": 0.039, "birefringence_at_589_nm": 0.041, "abbe_number": 50, "onset_of_direct_absorption_at_1_per_μm_eV": 4.44, "onset_above_band_gap_eV": 1.08, "onset_of_direct_absorption_at_10_per_μm_eV": 7.4, "direct_absorption_at_589_nm_per_μm": 0, "efficiency_of_an_ideal_solar_cell_0.5_μm_thick_by_direct_absorption_percent": 0.1}, "ground_state": {"method": "r²SCAN+U", "program": "dft", "energy_above_hull_meV_per_atom": 8, "magnetic_order": "ferrimagnetic", "kind_of_order_is_decided_in_this_method": false}, "notes_on_the_results": {"notes": ["Every transition is moved down by 0.18 eV, which makes the least direct gap 3.42 eV, as in HSE06. The band gap in HSE06 is 3.36 eV, and without a phonon or the flip of a spin nothing is absorbed between the two.", "The transition across r²SCAN+U's least direct gap, at Γ, is forbidden or nearly so: its Kane energy 2|p|²/m is under 0.01 eV. No transition at that point up to 3.0 eV higher has a mean Kane energy of 1 eV.", "Direct absorption that is under 1 per μm, but can still matter in a thick piece, begins at the least direct gap of 3.42 eV.", "Some polarisation reaches 1 per μm at 4.32 eV, and at 6.67 eV all of them do, a spread of 2.34 eV. By axis, it is first reached at 4.38 eV across c and 6.65 eV along c. In between, the strongest absorption falls back to 1.3 per μm, at 6.28 eV.", "Up to 10 eV, the mean ε₂, smoothed by 0.1 eV, has peaks of 0.21 at 4.9 eV, 1.5 at 7.8 eV and 3.0 at 9.8 eV.", "The order of its spins splits polarisations that the given structure makes alike, so the spread of the onsets is unsure, and the birefringence may owe something to that order.", "The remaining notes are on the crystal's structure and ground state.", "The magnetic order is undecided, since the lowest states are too close to rank with confidence.", "The gap depends on the order: in r²SCAN+U and on the same k-points, another state, with opposed spins and no net moment, has a gap that is 0.30 eV wider."]}, "run_times": {"this_property": ["HSE06 single point with band energies (18 atoms, 16 k-points, bands at 3 k-points, spin-polarised): 28 s on 16 vCPUs (AMD EPYC).", "PBEsol+U single point (18 atoms, 2×2×2 k-mesh, spin-polarised): 15 s on 4 vCPUs (Intel Xeon).", "HSE06 single point (18 atoms, 16 k-points, spin-polarised): 22 s on 16 vCPUs (Intel Xeon).", "r²SCAN+U single point with independent-particle optics (18 atoms, 128 k-points, 160 bands, k·p interpolation between the k-points, spin-polarised): 71 s on 16 vCPUs (Intel Xeon).", "r²SCAN+U single point with independent-particle optics (18 atoms, 128 k-points, 1 k-point for the optics, 51 empty bands, spin-polarised): 50 s on 16 vCPUs (Intel Xeon).", "Together these used 47 vCPU-minutes."]}}